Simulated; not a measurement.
{"formula": "BaHf2O5", "space_group": "C2/m", "property": "surface energy and band edges", "of": {"face": "(0 1 0)", "termination": "BaHf2O5, with BaHf2O5 at 2.05 Å beneath it as cut"}, "method": {"name": "r²SCAN on a slab, with HSE06 for the band edges that are marked so", "program": "dft", "known_error": "In our tests on ten faces, ionisation energies were on average 0.4 eV off in HSE06 and 0.8 in r²SCAN, and up to 1.1 and 1.7 too low (MgO), and seven faces' affinities 0.3 and 0.4 eV off on average, and up to 0.9 and 1.2; the surface energy is untested."}, "notes": ["The band edges are the crystal's own, and leave out the face's states in the gap.", "The slab is bare and stoichiometric. A learned potential (PET-OMat) chose its cut and starting positions, from which r²SCAN relaxed it, with its middle held. A reconstruction may have been missed.", "The values leave out spin–orbit coupling.", "The remaining notes are on the crystal's structure and ground state.", "The gap in r²SCAN is typically 20 to 30% too narrow, by our tests."], "caution": "Some of these results are doubtful; see the notes after them.", "structure": {"cell": {"a": 18.239, "b": 4.098, "c": 9.808, "beta": 102.3}, "sites": [["Ba", "2a", 0, 0, 0], ["Ba", "4i", 0.1484, 0, 0.4995], ["Hf", "4i", 0.2919, 0, 0.1292], ["Hf", "4i", 0.3421, 0, 0.8177], ["Hf", "4i", 0.462, 0, 0.2918], ["O", "2d", 0, 0.5, 0.5], ["O", "4i", 0.0379, 0, 0.7226], ["O", "4i", 0.1765, 0, 0.1612], ["O", "4i", 0.2371, 0, 0.8993], ["O", "4i", 0.297, 0, 0.6213], ["O", "4i", 0.3501, 0, 0.3193], ["O", "4i", 0.3872, 0, 0.0605], ["O", "4i", 0.4489, 0, 0.8077]], "relaxed_in": "r²SCAN", "starting_structure": "a guess, made by putting other elements into another crystal's structure, and relaxing or resizing it with learned potentials", "slab": {"atoms": 216, "thickness_A": 18.4, "surface_cell": {"a": 9.81, "b": 18.24, "gamma": 77.7}}}, "values": {"surface_energy_J_per_m2": 1.1, "ionisation_energy_eV": 5.15, "electron_affinity_eV": 1.06, "ionisation_energy_hse06_eV": 5.8, "electron_affinity_hse06_eV": 0.69, "gap_at_face_eV": 3.65, "filled_surface_states_above_valence_top_eV": 0.45, "tensile_surface_stress_averaged_over_directions_N_per_m": 1.7, "outer_atoms_move_out_from_slab_middle_A": {"O": {"least": -0.1, "greatest": 0.21}, "Ba": {"least": -0.08, "greatest": 0.03}, "Hf": {"least": -0.2, "greatest": -0.04}}}, "ground_state": {"method": "r²SCAN", "program": "dft", "energy_above_hull_meV_per_atom": 93, "magnetic_order": "none"}, "notes_on_the_results": {"notes": ["The surface stress isn't converged with thickness: a thinner slab gives 1.5 N/m.", "The cut breaks 9.2 Ba–O (2.66 to 3.05 Å) and 6.9 Hf–O (2.05 to 2.12 Å) bonds per nm², besides 2.3 Ba–O (3.39 Å) contacts, for the two new faces together."]}, "run_times": {"this_property": ["The learned potential PET-OMat, first guess at the structure, which DFT may not use (24 atoms): 12 s on 4 vCPUs (AMD EPYC).", "The learned potential PET-OMat, screening and relaxations of candidate slabs, 5 runs: from 11 s (at most 128 atoms) to 7.6 min (at most 128 atoms, 13 faces) on 16 vCPUs (AMD EPYC), summing to 16 min.", "r²SCAN relaxation in a fixed cell, 6 runs (cell with vacuum): from 70 s (48 atoms, 8 k-points, 8 steps) to 3.4 min (96 atoms, 4 k-points, 6 steps) on 16 vCPUs, summing to 15 min.", "r²SCAN single point, 11 runs: from 13 s (48 atoms, 3×3×3 k-mesh) to 4.5 min (216 atoms, 6 k-points, cell with vacuum) on 16 vCPUs, summing to 19 min.", "r²SCAN single point, 2 runs: 41 s (24 atoms, 45 k-points) and 79 s (48 atoms, 6 k-points, cell with vacuum) on 4 vCPUs (Intel Xeon).", "r²SCAN single point with band energies, 3 runs (cell with vacuum): from 1.7 min (72 atoms, 15 k-points, bands at 21 k-points) to 12 min (216 atoms, 6 k-points, bands at 10 k-points) on 16 vCPUs, summing to 20 min.", "r²SCAN single point with band energies, 2 runs (24 atoms, 25 k-points, bands at 1 k-point): 20 s each on 4 vCPUs (Intel Xeon).", "HSE06 single point with band energies (24 atoms, 25 k-points, bands at 2 k-points): 51 s on 16 vCPUs (Intel Xeon).", "HSE06 single point, 3 runs (cell with vacuum): from 2.1 min (48 atoms, 6 k-points) to 11 min (144 atoms, 2 k-points) on 16 vCPUs, summing to 19 min.", "Together these used 24 vCPU-hours.", "These runs were for 3 cuts of its faces together."]}}